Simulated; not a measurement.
{"property": "capture of carriers at a defect's level", "host": "zinc-blende InP", "formula": "InP", "space_group": "F-43m", "defect": "Ge on a site of P", "symbol": "Ge_P", "level": "(0/-1)", "series": ["Capture at the levels of Ge_P in zinc-blende InP", "Capture at the (0/-1) level of Ge_P in zinc-blende InP, alone and with a neighbouring defect", "Capture at the (0/-1) level of defects on a site of P in zinc-blende InP", "Capture at the (0/-1) level of Ge on an anion's site, in several hosts"], "method": "Every value is calculated by DFT, and not measured, in our plane-wave PAW DFT code. Each is under its method's name: the screened hybrid HSE06; DD-r²SCAN, which is r²SCAN with a share of 1/ε∞ = 0.103 of unscreened exact exchange; the middle-range hybrid HISS; or plain r²SCAN, whose gap is too narrow. The cell has 216 sites, on r²SCAN's lattice, with one mean-value k-point and smooth cutoffs centred on 300 eV (HSE06 and HISS) and 360 eV (DD-r²SCAN and r²SCAN). Each charge's start came from a search of many sites, shapes and spins in r²SCAN and HSE06. HSE06 relaxed those starts. To find two states that a downhill path joins, one charge's structure is then given the other charge and relaxed. Each method relaxed both states at those spins, and followed each along the line through the minima, with closed shells kept unpolarised. Lower electronic states were searched for at both minima's structures, and not at the other points. The points take a looser SCF tolerance than the default, which moved a test's energy by under 0.2 meV. Where the carrier leaves its orbital on the defect, the difference of the two curves is extended as a straight line. Levels have Kumagai and Oba's correction (Phys. Rev. B 89, 195205), and count from that method's own band edges. The ions beyond the cell are added, as a second vibration that a point charge displaces, to the relaxation energies, Huang–Rhys factors, light, barriers and cross-sections. Cross-sections follow Alkauskas, Yan and Van de Walle (Phys. Rev. B 90, 075202), on each method's anharmonic curves. All take HSE06's electron–phonon coupling with the bands within 26 meV of the edge, uncorrected for the cell's charge, and a point charge's Sommerfeld factor at HSE06's harmonic mean mass. That analysis is by our own code. There is no spin–orbit coupling, dispersion term, vibrational entropy or narrowing of the gap by vibrations.", "lab_check": {"result": "This kind missed most of the marks that were set before it was compared with measurements. Only its levels passed. The figures are HSE06's, mostly for Si, Ge and GaN, and no gate oxide or silicon nitride was checked.", "levels": "Passed in HSE06 and DD-r²SCAN, and missed in the other two. 55 of 57 were found, and missed by 0.13 eV on average (10% of the gap), and by up to 0.67. DD-r²SCAN's missed by 0.13, HISS's by 0.18 and r²SCAN's by 0.28. Differences within a host missed by 0.14 eV, which is 90% of their mean size, though those over 0.2 eV had the right sign in 93% of pairs. The only three in oxides (Ga₂O₃ and ZnO) were all about 0.4 eV too shallow (34 to 71% of their depth). HSE06's gaps of GaN and AlN are 8% too narrow, and the other hybrids' 5 to 16% too wide. Oxides' gaps may be further off.", "relaxation_energies": "Missed. 20 were too large by 0.17 eV on average (53% of the measured mean), as an offset and not a factor, and the other hybrids' were larger still. In GaN about 0.07 eV of that comes from how the measured ones are defined. Changes within a host were good to 28%, and those over 0.1 eV had the right sign in 96% of pairs. Ten phonon energies were 37% too low, largely as they leave out the ions beyond the cell.", "light": "Missed. All 16 energies were too low, by 0.45 eV on average (17%; DD-r²SCAN's missed by 12% and HISS's by 11%) and by up to 1.3 in ZnO, though changes over 0.2 eV within a host all had the right sign. Ten widths in GaN were within 11% on average, but their order was unreliable.", "cross_sections": "Missed badly. 30 of 44 got a value. The 16 that release under three times their relaxation energy were off by a median factor of 10, and by up to 10⁵. The other 14 were off by a median factor of about 6,000, and by up to 10¹⁰ or more, nearly all too low, as were all 7 at attractive centres.", "barriers": "Missed. The cross-sections' own had a value for only 11, which missed by 0.02 eV on average, or as much as their size. Of the 16 classical barriers on the curves, 8 were under 0.1 eV, and the rest were 0.12 to 2.3 eV. So a high barrier or a small cross-section here doesn't show that the real capture is slow."}, "known_error": "A random sample, of 69 levels of 25 defects, was repeated in HSE06 in a cell about twice as large, at one k-point. In gaps over 2 eV the levels moved by 0.3% of the gap on average, the relaxation energies by 1.5% of their mean and the barriers by 5% of theirs. In narrower gaps those were 1.3%, 7% and 27%, the last mostly in a few cases. Cross-sections typically moved under twofold, but at worst by over 10⁵ (in Ge). By the later, fuller set of those repeats, about one in nine distances between the minima, and one in seven Huang–Rhys factors, moved by 10% or more. Searching 26 crossings in all coordinates changed their barriers by about 20% of their mean, and lowered 5 by over 0.1 eV. In a small cell, VASP's HSE06 repeated 172 sums of the two relaxation energies to 0.3% of their mean in the wider gaps, and to 0.5% in the narrower. In one more it ended in another electronic state, and was 55% higher. A barrier that rests on an extended curve is rough. Searching 47 defects again, with three times the random moves, found a state that was over 0.1 eV lower at 5 of their 154 stable charges (3%), all in oxides.", "definitions": "Q is the mass-weighted distance along the straight line from the higher charge's minimum (x = 0) to the lower's (x = 1). A charge's relaxation energy is its energy at the other's structure above its own minimum. Its phonon energy is from the cell's curvature along Q about that minimum, and its Huang–Rhys factor counts the phonons in its relaxation. A barrier on the curves is the least classical energy at which the two states meet, with the carrier at its band's edge. Tunnelling or a crossing off the line can make a real activation energy far lower, and a repulsive centre's field adds to it. Marcus's is (released − λ)²/4λ, for the mean relaxation energy λ, where the two are within twofold. A capture is inverted if it releases more than the final charge's relaxation energy. Light's energies are vertical ones, between the level and that band's edge. They're given where they lie in the gap and both charges keep the carrier on the defect, and don't show that it glows. A width is at half height, for a Gaussian. It takes one vibration along the line for all those in the cell, and so is narrower than they would give wherever soft and stiff ones both take part. A cross-section is for direct capture by many phonons alone, into one final structure, and is the coefficient over √(3kT/m), with the density-of-states mass. It leaves out capture through excited or hydrogen-like states, other vibrations, Auger capture and light, so a real one can be far larger. The carrier is taken to be in its band, though many oxides trap holes by themselves. A host's atom between the sites, with an empty site beside it, has sometimes just swung aside by about 1 Å, with its bonds whole. A small v is a vacancy.", "notes_with_values_in_HSE06_unless_they_name_another_method": ["Some of these results are doubtful; see the notes after them."], "band_gap_eV": {"HSE06": 1.35, "DD-r²SCAN": 1.48, "HISS": 1.73, "r²SCAN": 1.03}, "level_above_valence_band_eV": {"HSE06": 0.27, "DD-r²SCAN": 0.31, "HISS": 0.38, "r²SCAN": 0.15}, "distance_between_the_minima_u½Å": {"HSE06": 2.36, "DD-r²SCAN": 2.21, "HISS": 2.61, "r²SCAN": 1.57}, "longest_move_of_an_atom_Å": {"HSE06": 0.1, "DD-r²SCAN": 0.09, "HISS": 0.13, "r²SCAN": 0.06}, "part_of_each_relaxation_energy_from_ions_beyond_the_cell_eV": 0.03, "states": [{"charge": 0, "net_spin_μB": 1, "structure_in_HSE06": "One Ge lies on a 4-fold site of P, with 4 In at 2.58 to 2.73 Å.", "relaxation_is_a_rough_one_from_an_extended_curve_in": "HSE06, DD-r²SCAN, HISS and r²SCAN", "relaxation_energy_eV": {"HSE06": 0.14, "DD-r²SCAN": 0.14, "HISS": 0.21, "r²SCAN": 0.07}, "phonon_energy_meV": {"HSE06": 13, "DD-r²SCAN": 13, "HISS": 15, "r²SCAN": 11}, "Huang_Rhys_factor": {"HSE06": 9.2, "DD-r²SCAN": 9.1, "HISS": 13.0, "r²SCAN": 4.3}}, {"charge": -1, "net_spin_μB": 0, "structure_in_HSE06": "One Ge lies on a 4-fold site of P, with 4 In at 2.56 Å.", "relaxation_energy_eV": {"HSE06": 0.22, "DD-r²SCAN": 0.19, "HISS": 0.32, "r²SCAN": 0.1}, "phonon_energy_meV": {"HSE06": 18, "DD-r²SCAN": 17, "HISS": 20, "r²SCAN": 16}, "Huang_Rhys_factor": {"HSE06": 12.0, "DD-r²SCAN": 10.0, "HISS": 15.0, "r²SCAN": 5.2}}], "electron_capture": {"reaction": "Ge_P(0) + e⁻ → Ge_P(-1)", "centre": "neutral", "energy_released_eV": {"HSE06": 1.08, "DD-r²SCAN": 1.17, "HISS": 1.35, "r²SCAN": 0.88}, "barrier_on_the_curves_eV": {"HSE06": 0.47, "DD-r²SCAN": 0.65, "HISS": 0.55, "r²SCAN": 0.59}, "Marcus's_barrier_eV": {"HSE06": 1.09, "DD-r²SCAN": 1.53, "HISS": 1.1, "r²SCAN": 1.87}, "emitted_light_eV": {"HSE06": 0.85, "DD-r²SCAN": 0.97, "HISS": 1.03, "r²SCAN": 0.78}, "its_width_at_0_K_eV": {"HSE06": 0.17, "DD-r²SCAN": 0.16, "HISS": 0.2, "r²SCAN": 0.12}, "doubts_on_the_cross_section": "In HSE06 the capture releases over three times its relaxation energy, where one vibration gives far too little, and other routes usually take over. The coupling along the line is very weak, as it is where symmetry forbids it, so other vibrations, or a band just past the edge, may carry the capture.", "direct_multiphonon_cross_section_at_300_K_cm²": {"HSE06": 8.4e-24, "DD-r²SCAN": "under 1e-24", "HISS": "under 1e-24", "r²SCAN": "under 1e-24"}, "in_HSE06": {"coupling_eV_per_u½Å": 0.0012, "coupling_taken_at": "Ge_P(0)", "Sommerfeld_factor_at_300_K": 1.0, "coefficient_at_300_K_cm³_per_s": 3.5e-16, "cross_section_cm²": {"150 K": "under 1e-24", "450 K": 6.4e-22}, "its_activation_energy_near_300_K_eV": 0.31}}, "hole_capture": {"reaction": "Ge_P(-1) + h⁺ → Ge_P(0)", "centre": "attractive", "energy_released_eV": {"HSE06": 0.27, "DD-r²SCAN": 0.31, "HISS": 0.38, "r²SCAN": 0.15}, "barrier_rests_on_an_extended_curve_in": "HSE06, DD-r²SCAN, HISS and r²SCAN", "barrier_on_the_curves_eV": {"HSE06": 0.04, "DD-r²SCAN": 0.07, "HISS": 0.04, "r²SCAN": 0.03}, "Marcus's_barrier_eV": {"HSE06": 0.01, "DD-r²SCAN": 0.03, "HISS": 0.01, "r²SCAN": 0.01}, "absorbed_light_that_frees_the_carrier_eV": {"HSE06": 0.5, "DD-r²SCAN": 0.51, "HISS": 0.7, "r²SCAN": 0.25}, "doubts_on_the_cross_section": "A value over 6.2e-14 cm² passes what s-wave scattering allows at 300 K, so it only shows that the capture is very fast.", "direct_multiphonon_cross_section_at_300_K_cm²": {"HSE06": 2.9e-13, "DD-r²SCAN": 1.4e-13, "HISS": 2.6e-13, "r²SCAN": 3e-13}, "its_range_among_the_hybrids_in_decades": 0.3, "in_HSE06": {"coupling_eV_per_u½Å": 0.035, "coupling_taken_at": "Ge_P(0)", "Sommerfeld_factor_at_300_K": 5.4, "coefficient_at_300_K_cm³_per_s": 4.1e-06, "cross_section_cm²": {"150 K": 3.2e-13, "450 K": 2.6e-13}, "its_activation_energy_near_300_K_eV": -0.01}}, "agreement_between_methods": {"the_level_lies": {"in the gap's lower half": "HSE06, DD-r²SCAN, HISS and r²SCAN"}, "the_lower_barrier_on_the_curves_is": {"the hole's": "HSE06, DD-r²SCAN, HISS and r²SCAN"}, "the_electron's_capture_is": {"inverted": "HSE06, DD-r²SCAN, HISS and r²SCAN"}, "the_hole's_capture_is": {"inverted": "HSE06, DD-r²SCAN, HISS and r²SCAN"}, "range_of_λ_among_the_hybrids_as_percent_of_its_mean": 50}, "atoms_in_HSE06": {"orbital_that_takes_the_carrier": "By Löwdin's projections at x = 0.5 and one k-point, which can make like atoms differ, it has 23% on Ge1 (mostly p) and 10% on In4 (mostly p), and 14% on the half of the atoms that is furthest from the defect.", "bonds_and_near_distances_that_change_most_Å_from_0_to_-1": ["In4–Ge1 2.728 → 2.563", "P3–In4 2.537 → 2.574", "In5–P1 2.573 → 2.538", "In6–P2 2.573 → 2.538", "In3–Ge1 2.597 → 2.564", "In2–Ge1 2.596 → 2.564"], "columns": "atom | place at x = 0, in Å from the defect's middle | move to x = 1, in Å | moments at x = 0 and 1, in μB | Bader charges likewise", "nearest_atoms": ["Ge1 | 0.00 0.00 0.00 | 0.03 0.04 -0.04 | 0.28 0.00 | -0.51 -0.57", "In1 | 1.55 -1.46 1.46 | -0.05 0.02 -0.02 | 0.01 0.00 | 0.83 0.82", "In2 | -1.44 1.60 1.45 | -0.01 -0.08 -0.01 | 0.03 0.00 | 0.83 0.82", "In3 | -1.44 -1.45 -1.60 | -0.01 0.01 0.08 | 0.03 0.00 | 0.83 0.82", "In4 | 1.54 1.59 -1.59 | -0.03 -0.07 0.07 | 0.13 0.00 | 0.85 0.82", "P1 | 2.98 3.00 -0.02 | 0.03 0.02 -0.03 | 0.05 0.00 | -0.97 -0.99", "P2 | 2.98 0.02 -3.00 | 0.03 0.03 -0.02 | 0.05 0.00 | -0.97 -0.99", "P3 | 0.00 3.02 -3.02 | 0.04 0.00 0.00 | 0.03 0.00 | -0.97 -0.99", "In5 | 4.46 4.47 -1.52 | 0.01 0.01 0.00 | 0.01 0.00 | 0.98 0.98", "In6 | 4.46 1.52 -4.48 | 0.01 0.00 -0.01 | 0.01 0.00 | 0.98 0.98"]}, "curves_in_HSE06": {"columns": "x | Q in u½Å | the cell's energy in eV above its own minimum, of Ge_P(0) | of Ge_P(-1). Brackets mark a point that the curve leaves out, as one charge's electrons are changing their state there or before it, and a dash one that wasn't obtained.", "points": ["-4.74 | -11.17 | 2.576 | (4.494)", "-3.42 | -8.06 | 1.386 | 2.973", "-2.22 | -5.24 | 0.596 | 1.721", "-1.11 | -2.61 | 0.148 | 0.798", "0.00 | 0.00 | 0.000 | 0.197", "0.25 | 0.59 | 0.007 | 0.113", "0.50 | 1.18 | 0.028 | 0.051", "0.75 | 1.77 | 0.061 | 0.013", "1.00 | 2.36 | (0.106) | 0.000", "1.82 | 4.29 | (0.311) | 0.157", "2.58 | 6.09 | – | 0.632", "3.29 | 7.75 | – | 1.436", "3.97 | 9.35 | – | 2.645"]}, "host_crystal": {"primitive_cell_Å": ["2.9534 -2.9534 0.0000", "-2.9534 0.0000 -2.9533", "2.9534 2.9534 0.0000"], "supercell_matrix": [[-3, -6, -3], [-3, 0, 3], [-3, 0, -3]], "nearest_image_Å": 17.7, "means_over_directions_in_r²SCAN": {"optical_permittivity": 9.74, "static_permittivity": 12.7, "mean_longitudinal_optical_phonon_meV": 42}, "masses_of_one_band_and_valley_in_HSE06": {"electron": {"density_of_states": 0.081, "harmonic_mean": 0.081}, "hole": {"density_of_states": 0.68, "harmonic_mean": 0.17}}}, "notes_on_the_results": {"notes_with_values_in_HSE06_unless_they_name_another_method": ["In this host bonds that should be equal can come out slightly unequal. "]}, "run_times": ["HSE06 relaxation and search for lower electronic states in our DFT code, 3 runs (216 atoms): 25 to 53 s each on one H100.", "HSE06 in our DFT code: both charges' relaxations, the points of both curves, and the searches for lower electronic states (216 atoms): 293 s on one H100.", "HSE06 relaxation of the perfect supercell, and band edges in the primitive cell, in our DFT code (216 atoms): 16 s on one H200.", "HSE06 electron–phonon couplings with the band edges in our DFT code (216 atoms): 227 s on one H100.", "DD-r²SCAN in our DFT code: both charges' relaxations, the points of both curves, and the searches for lower electronic states (216 atoms): 410 s on one H100.", "DD-r²SCAN relaxation of the perfect supercell, and band edges in the primitive cell, in our DFT code (216 atoms): 21 s on one H200.", "HISS in our DFT code: both charges' relaxations, the points of both curves, and the searches for lower electronic states (216 atoms): 412 s on one H100.", "HISS relaxation of the perfect supercell, and band edges in the primitive cell, in our DFT code (216 atoms): 27 s on one H200.", "r²SCAN in our DFT code: both charges' relaxations, the points of both curves, and the searches for lower electronic states (216 atoms): 1,967 s on 32 vCPUs (AMD EPYC 9755).", "r²SCAN relaxation of the perfect supercell, and band edges in the primitive cell, in our DFT code (216 atoms): 27 s on 32 vCPUs (AMD EPYC)."]}